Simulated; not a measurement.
{"formula": "RbBiZnTe3", "space_group": "P2_1/m", "property": "relaxed structure and formation energy", "method": {"name": "r²SCAN+rVV10", "program": "dft"}, "notes": ["A learned potential took the relaxation's first steps, and DFT finished it. No distortion of lower symmetry was looked for, except any that an order of spins or orbitals brings, so the crystal may be unstable against one.", "The values with spin–orbit coupling rest on a further run, with no atom moved. All the others leave it out. In our tests on four compounds of Pb, formation energies lay 0.12 eV per atom below measured enthalpies on average without the coupling, and 0.03 below with it.", "The hull is built from a list of measured and predicted phases of these elements, in the same method. Most of those were relaxed by a learned potential and then loosely by DFT, which in a few left the potential's cell as it was.", "Without spin–orbit coupling, which lowers free atoms of Tl, Pb, Bi and Po, the cohesive energy is too high.", "A label such as Te1 counts that element's sites, in the structure's order.", "The formation energy is relative to bcc Rb, rhombohedral Bi, hcp Zn and trigonal Te.", "Our list of phases has no other structure of this formula, so none was compared.", "Without spin–orbit coupling, the gap in r²SCAN+rVV10 of a compound of Pb, Bi or Po can be far wider than the real one, as it is in PbTe and Bi₂Te₃.", "With spin–orbit coupling a gap in r²SCAN+rVV10 is usually too narrow, so it needn't be nearer the real one than the gap without."], "values": {"formation_energy_eV_per_atom": -0.647, "energy_above_hull_meV_per_atom": 16, "cohesive_energy_eV_per_atom": 2.74, "band_gap_eV": 1.59, "gap_is_direct": false, "least_direct_gap_eV": 1.81, "density_g_per_cm3": 5.65, "volume_Å3_per_atom": 36.35, "magnetic_order": "none", "formation_energy_with_spin_orbit_eV_per_atom": -0.602, "band_gap_with_spin_orbit_eV": 0.95, "least_direct_gap_with_spin_orbit_eV": 1.03, "dimensions_of_bonding": 3, "is_polar": false, "nearest_neighbours_Å": {"Zn–Te": 2.64, "Bi–Te": 2.98, "Rb–Te": 3.67}, "neighbours": {"Rb": "7 Te (2 at 3.67, 2 at 3.71 and 3 at 3.72 Å)", "Bi": "6 Te at 2.98 to 3.34 Å [BiTe₆ octahedron, uneven bonds, angles 86 to 95°]", "Zn": "4 Te (1 at 2.64, 2 at 2.72 and 1 at 2.73 Å) and 2 Zn at 3.23 Å [ZnTe₄ tetrahedron]", "Te1": "1 Zn at 2.64 Å, 2 Bi at 3.12 Å and 3 Rb at 3.72 Å", "Te2": "3 Bi (1 at 2.98 and 2 at 3.15 Å) and 2 Rb at 3.67 Å", "Te3": "3 Zn (2 at 2.72 and 1 at 2.73 Å), 1 Bi at 3.34 Å and 2 Rb at 3.71 Å"}, "shortest_distances_of_other_pairs_Å": {"Bi–Zn": 3.8}, "lowest_mixture_of_other_formulas": [{"formula": "RbBiTe2", "space_group": "R-3m", "share_of_atoms": 0.667, "formation_energy_eV_per_atom": -0.727, "structure_is_by_analogy": true}, {"formula": "ZnTe", "space_group": "F-43m", "share_of_atoms": 0.333, "formation_energy_eV_per_atom": -0.534, "structure_is_from": "the Materials Project"}], "energy_above_that_mixture_meV_per_atom": 16}, "structure": {"cell": {"a": 9.978, "b": 4.43, "c": 10.341, "beta": 107.39}, "sites": [["Rb", "2e", 0.2019, 0.25, 0.2481], ["Bi", "2e", 0.6691, 0.25, 0.1284], ["Zn", "2e", 0.0809, 0.25, 0.6095], ["Te", "2e", 0.1103, 0.25, 0.8715], ["Te", "2e", 0.5385, 0.25, 0.8288], ["Te", "2e", 0.8026, 0.25, 0.4653]], "relaxed_in": "r²SCAN+rVV10", "before_relaxation": {"source": "a calculated one from the Alexandria database", "space_group": "P2_1/m", "cell": {"a": 10.257, "b": 4.49, "c": 10.618, "beta": 108.13}, "sites": [["Rb", "2e", 0.1991, 0.25, 0.2422], ["Bi", "2e", 0.6662, 0.25, 0.1327], ["Zn", "2e", 0.0817, 0.25, 0.6064], ["Te", "2e", 0.1174, 0.25, 0.8661], ["Te", "2e", 0.5409, 0.25, 0.8359], ["Te", "2e", 0.8044, 0.25, 0.4669]]}}, "notes_on_the_results": {"notes": ["Through its 6 Te, Bi shares edges with 4 Bi and 2 Zn, and a corner with 1 Zn. Through its 4 Te, Zn shares edges with 2 Bi and 2 Zn, and corners with 1 Bi and 2 Zn (Zn–Te–Zn 109°). That count leaves out Rb.", "No moments survive from a start with parallel spins.", "The band gap is indirect, from a point near k = (0.01, 0.17, −0.43) to Γ. The least direct gap lies at the zone-boundary point k = (0.5, 0, −0.5). Here k is in the reciprocal axes of the conventional cell."], "on_the_method": {"known_error": "On compounds with a large volume per atom in our tests, it missed measured formation enthalpies by 0.06 eV per atom and volumes by 1.7% on average. Its competing phases and elements may have used any of our builds. Put on one zero, their energies agreed within 0.13 meV per atom in nine of ten, but about one magnetic run in fifty ended in another state."}}, "run_times": {"relaxation_and_ground_state": ["The learned potential PET-MAD, first guess at the structure, which DFT may not use (12 atoms): 9 s on 4 vCPUs (AMD EPYC).", "r²SCAN+rVV10 single point, 2 runs (12 atoms): 13 s (16 k-points) and 39 s (30 k-points, spin-polarised) on 4 vCPUs (Intel Xeon).", "r²SCAN+rVV10 relaxation, 2 runs (12 atoms): 15 s (30 k-points, 9 steps) and 19 s (90 k-points, 4 steps) on 16 vCPUs (Intel Xeon).", "r²SCAN+rVV10 single point with band energies, 2 runs (12 atoms, 30 k-points): 10 s (bands at 26 k-points) and 14 s (bands at 65 k-points) on 16 vCPUs (Intel Xeon).", "r²SCAN+rVV10 single point with band energies (12 atoms, 30 k-points, bands at 15 k-points): 26 s on 4 vCPUs (Intel Xeon).", "r²SCAN+rVV10+SOC single point with band energies, 2 runs (12 atoms, 16 k-points): 20 s (bands at 14 k-points) and 43 s (with a search for the band edges over many further k-points) on 16 vCPUs (Intel Xeon).", "Together these used 38 vCPU-minutes."]}}